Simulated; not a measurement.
{"formula": "Sc3Ti2TaN6", "space_group": "C2/m", "property": "band gap", "method": {"name": "HSE06, without phonons or spin–orbit coupling, but for the values that name the coupling", "program": "dft", "known_error": "In our tests HSE06 closed several narrow gaps, of up to 0.3 eV, and an optical one of 0.75 eV. A zero can also be false where the real crystal has a lower symmetry."}, "notes": ["The calculation keeps the crystal's symmetry, so it could miss a gap that needs orbitals or charges to order, or atoms to pair."], "structure": {"cell": {"a": 5.343, "b": 9.257, "c": 5.393, "beta": 109.27}, "sites": [["Sc", "2a", 0, 0, 0], ["Sc", "4g", 0, 0.3317, 0], ["Ti", "4h", 0, 0.167, 0.5], ["Ta", "2d", 0, 0.5, 0.5], ["N", "4i", 0.2462, 0, 0.7386], ["N", "8j", 0.2462, 0.3332, 0.7382]], "relaxed_in": "r²SCAN", "starting_structure": "a calculated one from the Alexandria database"}, "values": {"band_gap_eV": 0.0, "band_gap_with_spin_orbit_eV": 0.0}, "ground_state": {"method": "r²SCAN", "program": "dft", "energy_above_hull_meV_per_atom": 35, "band_gap_eV": 0.0, "band_gap_with_spin_orbit_eV": 0.0, "magnetic_order": "none"}, "notes_on_the_results": {"notes": ["When HSE06 is made self-consistent with spin–orbit coupling, there is still no gap."]}, "run_times": {"this_property": ["HSE06 single point with band energies (12 atoms, 5×5×5 k-mesh, bands at 13 k-points): 29 s on 16 vCPUs (AMD EPYC).", "HSE06 single point (12 atoms, 5×5×5 k-mesh): 15 s on 16 vCPUs (AMD EPYC).", "r²SCAN+SOC single point with band energies (12 atoms, 6×6×6 k-mesh, with a search for the band edges over many further k-points): 28 s on 16 vCPUs (Intel Xeon).", "HSE06+SOC single point with band energies (12 atoms, 5×5×5 k-mesh, bands at 5 k-points): 3.4 min on 16 vCPUs (AMD EPYC).", "Together these used 73 vCPU-minutes."]}}